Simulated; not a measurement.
{"formula": "LaAsO4", "space_group": "P2_1/c", "property": "elastic stiffness", "method": {"name": "r²SCAN, from the stresses under strains of about 1% with the atoms relaxed, at 0 K", "program": "dft", "known_error": "In our tests of r²SCAN on semiconductors and insulators without moments, the bulk modulus was typically 6% from the measured one (167 crystals), and the shear modulus 4%, mostly too high (57)."}, "notes": ["The constants are the independent ones, in Voigt's notation, with x along a and y in the plane of a and b.", "The first three moduli are a polycrystal's, as Hill's means of Reuss's and Voigt's bounds, and they give the sound speeds and the Debye temperature. The hydrostatic bulk modulus is a single crystal's, in the limit of zero pressure. The minimum conductivity is Cahill's estimate of what vibrations alone would carry in the same solid fully disordered, at high temperature, and isn't the crystal's.", "An elastically stable crystal can still have unstable vibrations.", "The remaining notes are on the crystal's structure and ground state.", "The gap in r²SCAN is typically 20 to 30% too narrow, by our tests."], "values": {"bulk_modulus_GPa": 106, "shear_modulus_GPa": 47.1, "young_modulus_GPa": 123, "poisson_ratio": 0.31, "elastically_stable": true, "elastic_constants_GPa": {"C11": 210, "C12": 58.9, "C13": 65.3, "C22": 189, "C23": 70.7, "C33": 174, "C44": 43.5, "C55": 38.6, "C66": 38.6, "C15": 1.7, "C25": -11.6, "C35": -9.5, "C46": -10.0}, "density_g_per_cm3": 5.53, "hydrostatic_bulk_modulus_GPa": 106, "bulk_modulus_bounds_GPa": [106, 107], "shear_modulus_bounds_GPa": [44.9, 49.4], "universal_anisotropy_index": 0.51, "bulk_over_shear_modulus": 2.25, "young_moduli_along_x_y_z_GPa": [178, 152, 137], "linear_compressibilities_along_x_y_z_per_TPa": [2.76, 3.24, 3.48], "longitudinal_sound_speed_km_per_s": 5.53, "transverse_sound_speed_km_per_s": 2.92, "mean_sound_speed_km_per_s": 3.26, "debye_temperature_K": 404, "minimum_lattice_thermal_conductivity_W_per_m_K": 1.1}, "structure": {"cell": {"a": 6.777, "b": 7.234, "c": 8.448, "beta": 126.32}, "sites": [["La", "4e", 0.1829, 0.1544, 0.2823], ["As", "4e", 0.3094, 0.6632, 0.1958], ["O", "4e", 0.1067, 0.6597, 0.6103], ["O", "4e", 0.1791, 0.0019, 0.7471], ["O", "4e", 0.3416, 0.6086, 0.0174], ["O", "4e", 0.3986, 0.2142, 0.1195]], "relaxed_in": "r²SCAN", "starting_structure": "a calculated one from the Materials Project"}, "ground_state": {"method": "r²SCAN", "program": "dft", "energy_above_hull_meV_per_atom": 0, "magnetic_order": "none"}, "run_times": {"this_property": ["r²SCAN relaxation in a fixed cell for the elastic constants, 9 runs (24 atoms, 60 k-points): from 11 s (1 step) to 32 s (6 steps) on 16 vCPUs (AMD EPYC), summing to 3.6 min."]}}